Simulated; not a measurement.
{"formula": "CuGa2O(SeO3)3", "space_group": "Pmna", "property": "magnetic ordering temperature, exchange couplings and magnons", "method": {"name": "r²SCAN+U (U = 3 eV on Cu) fit to collinear orders' energies, with a classical Monte Carlo", "program": "The DFT code and UppASD 6.0.2", "known_error": "Our tests had too few crystals with such spins to give its error."}, "notes": ["These values belong to the calculated collinear order, which may well not be the real one, and another order would have others.", "The couplings are from the energies of collinear orders, with the relaxed crystal held. 10 runs were made, in cells of up to 128 atoms. The k-meshes have 6 to 12 points.", "Without a U, this fit gave KCuF₃ five times its measured temperature, so with spins on Cu its temperatures may be far too high.", "The Curie–Weiss temperature is much rougher than an ordering temperature, and can have the wrong sign where couplings compete.", "A coupling's neighbours are the number of such pairs that an atom of its first site has, on average.", "With the same couplings, quantum spins S would have mean-field and Curie–Weiss temperatures (S + 1)/S times as large as these classical ones.", "With a U the couplings and magnons may still be too strong. Classical spins order too low, which can hide that in the temperature.", "The remaining notes are on the crystal's structure and ground state.", "In our tests on ten oxides and oxychlorides of divalent Cu, the gap in r²SCAN with a U missed measured ones by 0.4 eV on average, and was from 1.0 too narrow to 0.4 too wide.", "r²SCAN+U can choose the wrong magnetic order, or give one to a crystal that really has none."], "caution": "Some of these results are doubtful; see the notes after them.", "values": {"neel_temperature_K": null, "mean_field_temperature_K": 8.3, "curie_weiss_temperature_K": 8.3, "model_keeps_the_order": true, "magnon_bandwidth_meV": 8.6, "mean_spins_with_what_they_induce_μB": {"Cu": 1.0}, "chief_couplings": [{"pair": "Cu–Cu", "distance_Å": 3.3, "neighbours": 2, "J_meV": 1.08}]}, "structure": {"cell": {"a": 6.598, "b": 9.749, "c": 13.109}, "sites": [["Cu", "4g", 0.25, 0.1677, 0.25], ["Ga", "4g", 0.25, 0.7215, 0.25], ["Ga", "4h", 0, 0.4935, 0.624], ["Se", "4h", 0, 0.0513, 0.8793], ["Se", "4h", 0, 0.1955, 0.4687], ["Se", "4h", 0, 0.4233, 0.1324], ["O", "4h", 0, 0.0482, 0.2294], ["O", "4h", 0, 0.3685, 0.2585], ["O", "4h", 0, 0.3337, 0.7034], ["O", "4h", 0, 0.3757, 0.4846], ["O", "8i", 0.1979, 0.4639, 0.8682], ["O", "8i", 0.2014, 0.1558, 0.8589], ["O", "8i", 0.2076, 0.1777, 0.394]], "relaxed_in": "r²SCAN+U (U = 3 eV on Cu)", "starting_structure": "a measured one from the Crystallography Open Database"}, "ground_state": {"method": "r²SCAN+U", "program": "dft", "energy_above_hull_meV_per_atom": 10, "magnetic_order": "antiferromagnetic", "kind_of_order_is_decided_in_this_method": false}, "notes_on_the_results": {"notes": ["They are fitted to E = −Σ J e·e over pairs of unit vectors, so a positive J favours parallel spins. There are 4 couplings, out to 9.2 Å, which take in those of longer bonds. Of the couplings, 3 are too small to tell from none, and taken as none. The fit misses the energies by 0.04 meV per spin, where those energies span 2.2 meV per spin. So large a misfit could hide weak couplings that matter, so the results are rough.", "All of one atom's couplings add up to: Cu +2.15 meV.", "In the model this order is stable against every small turn, so no spiral, canting or other order lies lower.", "In a classical Monte Carlo (UppASD) it orders at 0.24 K, against 8.3 K in mean field. Its couplings of over a twentieth of the strongest join the spins only into chains. The Monte Carlo's figure then rests on what little holds the order together, and on the shape of the sample that was simulated, so it isn't given as a value. Whether and where the real crystal orders would also depend on quantum fluctuations and on the anisotropy, which is left out.", "The magnons are from linear spin-wave theory without anisotropy, and a softer mode lies below the long waves, so no speed is given for them.", "The remaining notes are on the crystal's structure and ground state.", "The crystal's relaxation moved far from the starting structure.", "The magnetic order is undecided, since the lowest states are too close to rank with confidence.", "The gap depends on the order: in r²SCAN+U and on the same k-points, another state, with a net moment of 1.0 μB per formula unit, has a gap that is 0.06 eV narrower."]}, "run_times": {"this_property": ["r²SCAN+U single point, 10 runs (spin-polarised): from 21 s (64 atoms, 12 k-points) to 52 s (128 atoms, 8 k-points) on 16 vCPUs (AMD EPYC), summing to 6.8 min.", "UppASD, classical Heisenberg Monte Carlo temperature scan with the model's ground state and spin waves (4 spins and 4 couplings per cell, supercells of some thousands of spins): 26 s on 16 vCPUs (AMD EPYC).", "Together these used 1.9 vCPU-hours."]}}